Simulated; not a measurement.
{"formula": "LiSr2ReN4", "space_group": "P2_1/m", "property": "electric field gradients and quadrupole couplings", "method": {"name": "r²SCAN", "program": "dft", "known_error": "In our tests on 74 crystals, 83 quadrupole couplings of various elements lay typically 10% from the measured ones, and within 25% four times in five, though small ones can be far off."}, "notes": ["The gradients are for atoms at rest. Vzz is the tensor's principal value of largest size. A coupling is the size of eQVzz/h, for the isotope's tabulated quadrupole moment Q (Stone, IAEA, INDC(NDS)-0833, 2021). A site's number counts its element's sites in the structure's order. The gradients are calculated with harder PAW data than usual, which can change the gradients at elements other than Re by about a tenth.", "Spin–orbit coupling is left out, which can move the gradients at and beside Re. In our tests it moved some heavy elements' by next to nothing, and Bi's in Bi₂Se₃ by over half.", "The remaining notes are on the crystal's structure and ground state.", "The gap in r²SCAN is typically 20 to 30% too narrow, by our tests."], "caution": "Some of these results are doubtful; see the notes after them.", "structure": {"cell": {"a": 6.167, "b": 5.852, "c": 6.888, "beta": 106.51}, "sites": [["Li", "2e", 0.1904, 0.25, 0.3106], ["Sr", "2e", 0.7175, 0.25, 0.4311], ["Sr", "2e", 0.7614, 0.25, 0.9432], ["Re", "2e", 0.2168, 0.25, 0.798], ["N", "2e", 0.3817, 0.25, 0.0625], ["N", "2e", 0.3994, 0.25, 0.6283], ["N", "4f", 0.0302, 0.0054, 0.7482]], "relaxed_in": "r²SCAN", "starting_structure": "a calculated one from the Materials Project"}, "values": {"sites": {"Li": {"Vzz_1e21_V_per_m2": 0.053, "asymmetry": 0.39, "isotope": "7Li", "quadrupole_coupling_size_MHz": 0.052, "highest_NQR_line_MHz": 0.026}, "Sr1": {"Vzz_1e21_V_per_m2": -4.54, "asymmetry": 0.54, "isotope": "87Sr", "quadrupole_coupling_size_MHz": 33.5, "highest_NQR_line_MHz": 5.44}, "Sr2": {"Vzz_1e21_V_per_m2": -4.78, "asymmetry": 0.4, "isotope": "87Sr", "quadrupole_coupling_size_MHz": 35.3, "highest_NQR_line_MHz": 5.81}, "Re": {"Vzz_1e21_V_per_m2": -6.58, "asymmetry": 0.99, "isotope": "187Re", "quadrupole_coupling_size_MHz": 309, "highest_NQR_line_MHz": 81.8}, "N1": {"Vzz_1e21_V_per_m2": -1.02, "asymmetry": 0.24, "isotope": "14N", "quadrupole_coupling_size_MHz": 0.504, "highest_NQR_line_MHz": 0.408}, "N2": {"Vzz_1e21_V_per_m2": 1.07, "asymmetry": 0.35, "isotope": "14N", "quadrupole_coupling_size_MHz": 0.529, "highest_NQR_line_MHz": 0.442}, "N3": {"Vzz_1e21_V_per_m2": 1.19, "asymmetry": 0.74, "isotope": "14N", "quadrupole_coupling_size_MHz": 0.588, "highest_NQR_line_MHz": 0.55}}}, "ground_state": {"method": "r²SCAN", "program": "dft", "energy_above_hull_meV_per_atom": 0, "magnetic_order": "none"}, "notes_on_the_results": {"notes": ["By Löwdin's projections, Re's d orbitals hold 5.07 electrons, and dxy + dx²−y² − (dxz + dyz)/2 − dz² is −0.02, with z along the axis of Vzz. These counts move charge from anions to cations, so they compare only between sites with like neighbours, and to about 0.03 electron. A positive imbalance makes Vzz more positive, but uneven p orbitals, which aren't counted, often outweigh it.", "Where the asymmetry is near 1, Vzz's sign and axis say little."]}, "run_times": {"this_property": ["r²SCAN single point with electric field gradients (16 atoms, 160 k-points, 800 eV cutoff): 16 s on 16 vCPUs (AMD EPYC).", "r²SCAN single point (16 atoms, 160 k-points): 9 s on 16 vCPUs (AMD EPYC).", "Together these used 6.7 vCPU-minutes."]}}